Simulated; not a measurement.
{"formula": "WFe6Al5", "space_group": "Cmmm", "property": "altermagnetism and spin splitting", "method": {"name": "r²SCAN", "program": "dft", "known_error": "Its classing of a given order agreed with a second analysis for all 137 antiferromagnets in our tests, so it is as sure as the calculated order and structure."}, "notes": ["The values leave out spin–orbit coupling.", "The remaining notes are on the crystal's structure and ground state.", "r²SCAN puts the magnetic metals Cr, Fe and Co too low in energy beside many of their compounds, so one that has been made can seem unstable, most of all where that element is among its competing phases.", "r²SCAN can give a metal moments that are too large, or that the real one lacks, and can choose the wrong order."], "structure": {"cell": {"a": 4.152, "b": 12.301, "c": 5.725}, "sites": [["W", "2a", 0, 0, 0], ["Fe", "4l", 0, 0.5, 0.2477], ["Fe", "8n", 0, 0.1668, 0.2536], ["Al", "2d", 0, 0, 0.5], ["Al", "4i", 0, 0.3344, 0], ["Al", "4j", 0, 0.3372, 0.5]], "relaxed_in": "r²SCAN", "starting_structure": "a calculated one from the Alexandria database"}, "values": {"is_altermagnet": false, "largest_spin_moment_within_a_sphere_μB": 1.85, "best_other_order_less_best_altermagnet_meV_per_magnetic_atom": -42}, "ground_state": {"method": "r²SCAN", "program": "dft", "energy_above_hull_meV_per_atom": 75, "magnetic_order": "antiferromagnetic"}, "notes_on_the_results": {"notes": ["In the calculated order, spins are opposed in all of the Fe1–Fe1 pairs at 2.84 Å and in all at 2.89 Å. An element's sites are numbered as they come in the structure. The real crystal's pattern can be another.", "It isn't an altermagnet, since an inversion takes one spin's atoms to the other's, which makes the two spins' bands the same at every k-point. Of the orders that were searched, the best altermagnet lies 42 meV per Fe higher. That compares the best order of each sort on the structure and k-points of the search's rougher runs, and so leaves out what each gains by relaxing."]}}